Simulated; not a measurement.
{"formula": "HfO2", "space_group": "C2/m", "property": "orbital make-up of the electronic states", "method": {"name": "r²SCAN, with Löwdin's projections of the states", "program": "our DFT code", "known_error": "In our tests on 61 crystals, our DFT code and VASP agreed within 0.05 eV on a centre and 1 point on a share nine times in ten, but another choice of orbitals often changes a share by 10 to 60% of itself, and typically moves a centre by 0.1 eV, or by 0.3 for an early metal's d and 0.7 for a metal's p."}, "notes": ["Our DFT code projects the states on free atoms' orbitals, made orthogonal by Löwdin's method, and our own script averages over energy, so counts and shares are approximate.", "A shell's centre is the mean energy of the middle 80% of its filled states, over all its element's atoms, and its marks are the means around their 10% and 90% points. Its count includes its share of the bonds, so a formally empty shell has one too.", "What a shell has below the lowest energy that is counted, as in the 2s bands of N, O and F, is left out, so its count can be short.", "Energies are from the valence-band top, and states are counted down to −12 eV. A shell may have gaps between its marks, so its centre is a mean and needn't be a level. Weight in a distant band can pull a mark far out, and the centre too.", "The shares of the highest filled and the lowest empty state are means over any states that are degenerate with them. Those within 0.3 eV can differ, since a flatter band nearby can outweigh that state.", "The rest of the states lies in shells that aren't named, such as most elements' outer s, or in no orbital, as between the atoms. Most metals' empty p shells aren't projected on, so their neighbours' counts and shares take in part of that weight.", "These states are calculated without spin–orbit coupling, which would split Hf 5d.", "The remaining notes are on the crystal's structure and ground state.", "The gap in r²SCAN is typically 20 to 30% too narrow, by our tests."], "values": {"filled_shells": {"Hf 5d": {"electrons_per_atom": 1.7, "centre_eV": -2.74, "lower_mark_eV": -4.1, "upper_mark_eV": -1.0}, "O 2p": {"electrons_per_atom": 4.9, "centre_eV": -1.88, "lower_mark_eV": -3.9, "upper_mark_eV": -0.4}}, "shares_within_0.3_eV_of_the_valence_band_top_percent": {"O 2p": 95, "Hf 5d": 3, "the rest": 2}, "shares_within_0.3_eV_of_the_conduction_band_bottom_percent": {"Hf 5d": 89, "O 2p": 8, "the rest": 3}, "shares_of_the_highest_filled_state_percent": {"O 2p": 96, "Hf 5d": 3, "the rest": 2}, "shares_of_the_lowest_empty_state_percent": {"Hf 5d": 90, "O 2p": 9, "the rest": 1}}, "structure": {"cell": {"a": 13.132, "b": 3.963, "c": 6.994, "beta": 107.14}, "sites": [["Hf", "4i", 0.101, 0, 0.211], ["Hf", "4i", 0.1932, 0, 0.7876], ["O", "4i", 0.0591, 0, 0.8775], ["O", "4i", 0.1302, 0, 0.5037], ["O", "4i", 0.261, 0, 0.1468], ["O", "4i", 0.3567, 0, 0.7926]], "relaxed_in": "r²SCAN", "starting_structure": "a calculated one from the Alexandria database"}, "ground_state": {"method": "r²SCAN", "program": "our DFT code", "energy_above_hull_meV_per_atom": 82, "magnetic_order": "none"}, "notes_on_the_results": {"notes": ["The remaining notes are on the crystal's structure and ground state.", "The crystal lies 82 meV per atom above another structure of this formula, a measured one (COD 1528988) in space group P2_1/c."]}, "run_times": {"this_property": ["Our DFT code, r²SCAN single point with density of states (12 atoms, 196 k-points, 2,025-point k-mesh for the density of states): 38 s on 16 vCPUs (AMD EPYC)."]}}